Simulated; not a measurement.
{"formula": "Tl2Mn(H2P2O7)2·2H2O", "space_group": "P-1", "property": "refractive index and optical absorption", "method": {"name": "r²SCAN+U by independent particles, moved to HSE06's gap, without excitons, local fields, phonons or spin–orbit coupling", "program": "dft", "known_error": "We have no test on magnets, and in our tests on 54 other crystals with direct gaps over 1.2 eV, it missed the refractive index measured below the gap by 3% on average."}, "notes": ["In a magnet one shift for all transitions is crude, and those within an ion's own shell, which colour many such crystals, are missing. If p, d or f levels of Tl form a band edge, spin–orbit coupling mixes them, which can brighten a weak or forbidden transition, though not one that parity forbids, and can shrink the spread between polarisations.", "Spin–orbit coupling, which is left out, narrows the band gap by an estimated 0.34 eV, and may move the onsets by as much.", "The onsets share the error of HSE06's gap. In our tests on 44 magnetic insulators of 3d metals, HSE06 missed the measured gap, mostly an edge of absorption, by 0.7 eV on average, and was usually too wide.", "Coordinates of k are in the reciprocal axes of the conventional cell.", "The remaining notes are on the crystal's structure and ground state.", "In our tests on oxides of divalent Mn or Ni, the gap in r²SCAN with a U was mostly too narrow, by up to 1.8 eV.", "With spin–orbit coupling a gap in r²SCAN+U is usually too narrow, so it needn't be nearer the real one than the gap without.", "r²SCAN+U can choose the wrong magnetic order, or give one to a crystal that really has none."], "caution": "The crystal's structure or ground state is in some doubt; see the notes after the results.", "structure": {"cell": {"a": 6.931, "b": 7.542, "c": 7.749, "alpha": 80.22, "beta": 72.51, "gamma": 84.37}, "sites": [["Tl", "2i", 0.3914, 0.7667, 0.2017], ["Mn", "1a", 0, 0, 0], ["H", "2i", 0.1104, 0.3254, 0.7804], ["H", "2i", 0.1249, 0.1936, 0.6383], ["H", "2i", 0.2376, 0.4542, 0.034], ["H", "2i", 0.4433, 0.2376, 0.4175], ["P", "2i", 0.1697, 0.2292, 0.2579], ["P", "2i", 0.2489, 0.6884, 0.7466], ["O", "2i", 0.0527, 0.2183, 0.7626], ["O", "2i", 0.0695, 0.7377, 0.6504], ["O", "2i", 0.2016, 0.1063, 0.1163], ["O", "2i", 0.2256, 0.4958, 0.8409], ["O", "2i", 0.2538, 0.1624, 0.4156], ["O", "2i", 0.2465, 0.8245, 0.8682], ["O", "2i", 0.2539, 0.4181, 0.1631], ["O", "2i", 0.4344, 0.7036, 0.5722]], "relaxed_in": "r²SCAN+U (U = 1.7 eV on Mn)", "starting_structure": "a calculated one from the Materials Project"}, "values": {"refractive_index_at_long_wavelengths": 1.63, "electronic_permittivity": 2.65, "refractive_index_at_589_nm": 1.64, "refractive_index_at_589_nm_by_polarisation": {"at 58° from b": 1.63, "at 46° from b": 1.64, "at 26° from c": 1.67}, "birefringence_at_long_wavelengths": 0.034, "birefringence_at_589_nm": 0.035, "abbe_number": 52, "onset_of_direct_absorption_at_1_per_μm_eV": 5.3, "onset_above_band_gap_eV": 0.26, "onset_of_direct_absorption_at_10_per_μm_eV": 6.83, "direct_absorption_at_589_nm_per_μm": 0, "efficiency_of_an_ideal_solar_cell_0.5_μm_thick_by_direct_absorption_percent": 0.0}, "ground_state": {"method": "r²SCAN+U", "program": "dft", "energy_above_hull_meV_per_atom": 0, "magnetic_order": "ferromagnetic", "kind_of_order_is_decided_in_this_method": false}, "notes_on_the_results": {"notes": ["Every transition is moved up by 0.99 eV, which makes the least direct gap 5.08 eV, as in HSE06. The band gap in HSE06 is 5.04 eV, and without a phonon or the flip of a spin nothing is absorbed between the two.", "The transition across r²SCAN+U's least direct gap, at a point near k = (−0.01, 0.42, 0.46), is weak: its Kane energy 2|p|²/m is 0.11 eV, as a mean over polarisations. The first transition at that point whose mean Kane energy is 1 eV or more lies 1.56 eV higher.", "Some polarisation reaches 1 per μm at 5.17 eV, and at 5.47 eV all of them do, a spread of 0.30 eV. The first polarisation lies at 8° from a and the last at 39° from c, 66° apart. In between, the strongest absorption falls back to 1.9 per μm, at 5.28 eV.", "Up to 12 eV, the mean ε₂, smoothed, has a peak of 3.1 at 8.5 eV.", "The remaining notes are on the crystal's structure and ground state.", "The magnetic order is undecided, since the lowest states are too close to rank with confidence."]}, "run_times": {"this_property": ["HSE06 single point with band energies (31 atoms, 18 k-points, bands at 9 k-points, spin-polarised): 73 s on 16 vCPUs (AMD EPYC).", "r²SCAN+U single point with independent-particle optics, 2 runs (31 atoms, 120 k-points, spin-polarised): 84 s (1 k-point for the optics, 56 empty bands) and 27 min (91 empty bands) on 16 vCPUs.", "Together these used 7.8 vCPU-hours."]}}